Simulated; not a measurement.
{"material": "amorphous ZrO₂ on GaN", "family": "amorphous insulators on GaN and silicon carbide", "design": {"channel": "GaN", "host": "Zr", "guest": null, "share": 0.3, "nitrogen": 0}, "what": "one cell of amorphous ZrO₂", "formula": "Zr33O66", "method": "Quenched from the melt with the learned potential PET-MAD, which also gave the vibrations, and relaxed with its cell in r²SCAN (our DFT code). The gap with vibrations is from one snapshot, so its difference from the gap at rest is noisy. A gap is at Γ. It passes over one filled level for every 20 anions, and up to as many empty ones that are spread over fewer than ten atoms. The optical permittivity is from r²SCAN in VASP.", "check_against_measurements": {"summary": "Barriers for holes were compared with 18 photoemission values from three groups, mostly of simple oxides on GaN. A change of insulator within one group's values was 0.63 eV off, against 1.03 eV for predicting no change, but among the metal oxides alone it was hardly better than predicting no change. Barriers for electrons failed the same check (1.6 eV off, no better than no change), and oxynitrides, the interface's own dipole and the other properties are unchecked.", "properties": {"barrier for holes": {"bar": "missed, with an error in a change of 0.63 eV, where 0.5 was allowed and predicting no change gives 1.03", "least_change_taken_as_resolved": "0.65 eV"}}, "failed": {"barrier for electrons": "an error in a change of 1.63 eV, against a bar of 0.50 and 1.60 for predicting no change"}}, "known_limit": "Against 12 measured cases on GaN and SiC, ten of this method's conduction edges were within about 0.8 eV, as often high as low. MgO's was about 3 eV too low, and that of an oxide of Al and Ti 1.5 eV too high. So a change in the barrier for electrons between insulators was no better than predicting none.", "caveats": ["By our own rule, a cell is partly crystallised if its cations' strongest Bragg peak is over half a perfect crystal's. Glassy ones have 0.15 to 0.4 of it, and some lie between.", "The hybrid's gaps of these glasses can miss those of real films by about 2 eV either way. Silica's is 9.9 eV against a measured 8.9 (Afanas'ev and Stesmans, 2000), and MgO's barriers on GaN are 2.3 eV for holes and 0.1 for electrons, against a measured 1.2 and 2.8 (Supardan and colleagues, 2019)."], "quench_ps": 13.8, "partly_crystallised": false, "density_g_cm3": 5.275, "optical_permittivity_zz": 4.58, "gap_ev": {"r2scan": 4.331, "hse06": 5.408, "dielectric_dependent_pbe0": 5.873, "dielectric_dependent_pbe0_with_vibrations": 5.334}, "cations": {"Zr": {"anions_around": 6.273, "median_bond_angstrom": 2.116}}, "largest_force_left_ev_angstrom": 0.023, "structure_from_learned_potential": {"lattice_angstrom": [[10.856, 0.0, 0.0], [0.0, 10.856, 0.0], [0.0, 0.0, 10.856]], "sites_fractional": [["O", 0.0241, 0.8805, 0.0634], ["Zr", 0.9562, 0.4049, 0.3503], ["Zr", 0.2472, 0.2317, 0.3688], ["Zr", 0.7319, 0.6422, 0.247], ["O", 0.5553, 0.9938, 0.4678], ["O", 0.2653, 0.3609, 0.2173], ["O", 0.6099, 0.7351, 0.849], ["Zr", 0.9343, 0.8197, 0.4238], ["Zr", 0.5848, 0.5539, 0.9344], ["Zr", 0.4171, 0.0298, 0.6074], ["O", 0.8679, 0.7022, 0.7632], ["O", 0.4103, 0.8443, 0.3043], ["Zr", 0.1575, 0.8473, 0.6591], ["Zr", 0.4534, 0.2188, 0.9418], ["O", 0.557, 0.3683, 0.9799], ["O", 0.4357, 0.5508, 0.8161], ["O", 0.226, 0.7754, 0.0511], ["O", 0.529, 0.7486, 0.5935], ["Zr", 0.679, 0.1469, 0.4401], ["O", 0.2182, 0.0112, 0.1406], ["Zr", 0.0384, 0.0282, 0.2052], ["Zr", 0.154, 0.3666, 0.0661], ["O", 0.552, 0.9372, 0.0996], ["O", 0.8282, 0.1892, 0.8288], ["O", 0.3072, 0.8841, 0.5379], ["O", 0.3732, 0.0365, 0.9724], ["O", 0.0418, 0.4986, 0.7173], ["O", 0.909, 0.7005, 0.274], ["O", 0.524, 0.4714, 0.5895], ["Zr", 0.6205, 0.3063, 0.1813], ["O", 0.3619, 0.8274, 0.8742], ["O", 0.728, 0.6021, 0.6115], ["Zr", 0.2033, 0.938, 0.956], ["O", 0.777, 0.3688, 0.6033], ["O", 0.3293, 0.6137, 0.4635], ["O", 0.6834, 0.8227, 0.2742], ["O", 0.4758, 0.1956, 0.1284], ["Zr", 0.9243, 0.196, 0.9805], ["O", 0.0597, 0.21, 0.6531], ["O", 0.597, 0.0989, 0.9022], ["O", 0.7984, 0.0867, 0.5719], ["O", 0.0189, 0.9391, 0.5586], ["Zr", 0.4183, 0.3201, 0.6014], ["O", 0.547, 0.9568, 0.7242], ["O", 0.7921, 0.3169, 0.0872], ["O", 0.1005, 0.1103, 0.3741], ["Zr", 0.9765, 0.1238, 0.5188], ["O", 0.222, 0.6303, 0.2582], ["O", 0.9467, 0.5241, 0.4929], ["Zr", 0.4017, 0.0208, 0.1771], ["O", 0.6003, 0.6262, 0.3814], ["O", 0.1822, 0.5472, 0.0192], ["Zr", 0.7048, 0.0928, 0.7419], ["O", 0.7613, 0.8592, 0.0164], ["O", 0.082, 0.8501, 0.8295], ["O", 0.5677, 0.1799, 0.605], ["O", 0.669, 0.1213, 0.2516], ["O", 0.1014, 0.7233, 0.5103], ["O", 0.7646, 0.8193, 0.5047], ["Zr", 0.5631, 0.8131, 0.4179], ["O", 0.7119, 0.5762, 0.0803], ["O", 0.6175, 0.3099, 0.3875], ["O", 0.879, 0.0645, 0.0992], ["O", 0.4531, 0.6298, 0.0398], ["O", 0.1259, 0.3829, 0.4323], ["Zr", 0.5296, 0.9052, 0.9123], ["Zr", 0.6807, 0.4678, 0.4848], ["Zr", 0.9055, 0.8178, 0.9091], ["Zr", 0.7341, 0.9635, 0.1644], ["O", 0.3714, 0.1077, 0.3308], ["Zr", 0.31, 0.6498, 0.9306], ["O", 0.0048, 0.4775, 0.1769], ["O", 0.2638, 0.2863, 0.9371], ["Zr", 0.8721, 0.4812, 0.023], ["O", 0.2988, 0.1752, 0.5508], ["Zr", 0.1933, 0.1855, 0.7744], ["O", 0.0882, 0.1032, 0.9078], ["Zr", 0.4085, 0.6147, 0.6407], ["O", 0.2407, 0.6769, 0.7057], ["O", 0.2468, 0.0074, 0.7368], ["Zr", 0.0793, 0.6954, 0.1405], ["O", 0.9999, 0.3655, 0.9454], ["O", 0.7676, 0.4887, 0.8653], ["O", 0.0597, 0.2159, 0.1429], ["O", 0.7784, 0.473, 0.3142], ["O", 0.2833, 0.4355, 0.6468], ["O", 0.7889, 0.9278, 0.7794], ["Zr", 0.2512, 0.7758, 0.3786], ["O", 0.5202, 0.4559, 0.2167], ["O", 0.8887, 0.9694, 0.3208], ["O", 0.9483, 0.6565, 0.005], ["Zr", 0.8596, 0.5045, 0.7023], ["Zr", 0.13, 0.5297, 0.5673], ["Zr", 0.3654, 0.498, 0.2968], ["O", 0.1009, 0.8456, 0.2944], ["O", 0.3777, 0.3632, 0.4216], ["O", 0.3915, 0.2029, 0.758], ["O", 0.8795, 0.2398, 0.3982], ["Zr", 0.7092, 0.7763, 0.686]]}, "structure_after_r2scan": {"lattice_angstrom": [[10.596, -0.067, -0.186], [-0.067, 10.82, 0.019], [-0.186, 0.019, 11.169]], "sites_fractional": [["O", 0.0232, 0.8823, 0.0634], ["Zr", 0.9493, 0.3903, 0.33], ["Zr", 0.2516, 0.2357, 0.3555], ["Zr", 0.6857, 0.6192, 0.2422], ["O", 0.536, 0.9913, 0.4779], ["O", 0.28, 0.3717, 0.2147], ["O", 0.6247, 0.7282, 0.8317], ["Zr", 0.9217, 0.8004, 0.4153], ["Zr", 0.5927, 0.5553, 0.9217], ["Zr", 0.4081, 0.0263, 0.6229], ["O", 0.8773, 0.7117, 0.7607], ["O", 0.3981, 0.8525, 0.3167], ["Zr", 0.1447, 0.8445, 0.6636], ["Zr", 0.4592, 0.2237, 0.9315], ["O", 0.5605, 0.374, 0.9228], ["O", 0.4306, 0.5582, 0.8134], ["O", 0.2334, 0.7782, 0.0494], ["O", 0.5295, 0.7399, 0.5872], ["Zr", 0.6665, 0.1303, 0.4522], ["O", 0.2182, 0.002, 0.154], ["Zr", 0.0393, 0.0239, 0.2117], ["Zr", 0.1688, 0.3753, 0.0651], ["O", 0.5483, 0.9435, 0.0933], ["O", 0.8225, 0.1948, 0.8483], ["O", 0.2936, 0.8834, 0.5463], ["O", 0.3472, 0.0685, 0.9838], ["O", 0.0506, 0.5014, 0.7028], ["O", 0.8663, 0.6807, 0.2891], ["O", 0.5353, 0.468, 0.5957], ["Zr", 0.6371, 0.3009, 0.2136], ["O", 0.3747, 0.8477, 0.8885], ["O", 0.7475, 0.6098, 0.5996], ["Zr", 0.2009, 0.9441, 0.9657], ["O", 0.7845, 0.3707, 0.6272], ["O", 0.305, 0.6126, 0.4738], ["O", 0.6584, 0.8075, 0.2666], ["O", 0.5048, 0.2094, 0.1101], ["Zr", 0.9246, 0.1983, 0.9957], ["O", 0.066, 0.2093, 0.6501], ["O", 0.5894, 0.0886, 0.8919], ["O", 0.8009, 0.0888, 0.5784], ["O", 0.0105, 0.9352, 0.5535], ["Zr", 0.4206, 0.3161, 0.5969], ["O", 0.5613, 0.9438, 0.7188], ["O", 0.801, 0.3205, 0.1118], ["O", 0.1055, 0.1019, 0.3749], ["Zr", 0.982, 0.1192, 0.5163], ["O", 0.2404, 0.6353, 0.2575], ["O", 0.9363, 0.5001, 0.4745], ["Zr", 0.4081, 0.039, 0.1659], ["O", 0.5528, 0.6158, 0.3753], ["O", 0.1955, 0.5536, 0.0175], ["Zr", 0.7088, 0.0971, 0.7444], ["O", 0.7483, 0.8618, 0.0115], ["O", 0.082, 0.8534, 0.8357], ["O", 0.5702, 0.1761, 0.6186], ["O", 0.6617, 0.1031, 0.2673], ["O", 0.0841, 0.7145, 0.5124], ["O", 0.7509, 0.8317, 0.4979], ["Zr", 0.5581, 0.8137, 0.4196], ["O", 0.7137, 0.5751, 0.0749], ["O", 0.6141, 0.2996, 0.4057], ["O", 0.874, 0.065, 0.109], ["O", 0.4725, 0.6497, 0.0236], ["O", 0.1207, 0.3721, 0.4178], ["Zr", 0.5596, 0.8932, 0.912], ["Zr", 0.7004, 0.4588, 0.4993], ["Zr", 0.9053, 0.8214, 0.9119], ["Zr", 0.7307, 0.9533, 0.1708], ["O", 0.3938, 0.1408, 0.3054], ["Zr", 0.3166, 0.6646, 0.9207], ["O", 0.0162, 0.4884, 0.1762], ["O", 0.2655, 0.2998, 0.9314], ["Zr", 0.877, 0.4878, 0.034], ["O", 0.3185, 0.1659, 0.5259], ["Zr", 0.1852, 0.1853, 0.7873], ["O", 0.08, 0.1047, 0.9179], ["Zr", 0.4052, 0.6076, 0.641], ["O", 0.2512, 0.693, 0.7186], ["O", 0.2363, 0.0091, 0.7353], ["Zr", 0.0958, 0.695, 0.1356], ["O", 0.0004, 0.3684, 0.9566], ["O", 0.7811, 0.4983, 0.871], ["O", 0.0694, 0.2204, 0.155], ["O", 0.7604, 0.4561, 0.3128], ["O", 0.2852, 0.4357, 0.6369], ["O", 0.7953, 0.9314, 0.7851], ["Zr", 0.2449, 0.7773, 0.3882], ["O", 0.5339, 0.4573, 0.2063], ["O", 0.884, 0.9529, 0.312], ["O", 0.9541, 0.6596, 0.0047], ["Zr", 0.8685, 0.5168, 0.7167], ["Zr", 0.1238, 0.5175, 0.5465], ["Zr", 0.383, 0.5103, 0.306], ["O", 0.0882, 0.8264, 0.2916], ["O", 0.3759, 0.3735, 0.4235], ["O", 0.3796, 0.2006, 0.7501], ["O", 0.8745, 0.2296, 0.3955], ["Zr", 0.7115, 0.7853, 0.6775]]}, "run_times": ["r²SCAN and HSE06 on the channel's crystal in our DFT code (4 atoms): 11 s on 16 vCPUs (Intel Xeon).", "melt, quench and vibrations of the glass with PET-MAD, 6 runs (99 atoms): 888 to 1,535 s each on 4 vCPUs (AMD EPYC, Intel Xeon).", "r²SCAN relaxation of the glass in our DFT code, 6 runs (99 atoms): 70 to 394 s each on 16 vCPUs (AMD EPYC, Intel Xeon).", "levels of the glass in our DFT code, once with HSE06 and twice with dielectric-dependent PBE0, 6 runs (99 atoms): 195 to 486 s each on 16 vCPUs (AMD EPYC, Intel Xeon).", "melt and quench of the insulator on the channel with PET-MAD, 10 runs (282 atoms): 648 to 3,246 s each on 16 vCPUs (AMD EPYC, Intel Xeon).", "r²SCAN relaxation of the stack in our DFT code, 10 runs (372 atoms): 278 to 646 s each on 16 vCPUs (AMD EPYC, Intel Xeon)."]}